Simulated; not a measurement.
{"formula": "CsScP2Se3S4", "space_group": "C2", "property": "effective masses", "method": {"name": "r²SCAN+rVV10 without spin–orbit coupling or phonons, as the bare bands' conductivity masses, averaged over each edge's carriers at 300 K", "program": "The DFT code and BoltzTraP2 26.3.1", "known_error": "In our tests against HSE06 with spin–orbit coupling, r²SCAN's mean masses were 8% off for the electrons of 12 semiconductors and 13% off for the holes of nine, which were mostly too light."}, "notes": ["A carrier's mass is the harmonic mean over directions.", "The distance to the next band is the least at one k-point, among the states within 0.1 eV of the edge.", "Coordinates of k are in the reciprocal axes of the conventional cell.", "The remaining notes are on the crystal's structure and ground state.", "The gap in r²SCAN+rVV10 is typically 20 to 30% too narrow, by our tests."], "structure": {"cell": {"a": 9.013, "b": 9.909, "c": 6.85, "beta": 97.52}, "sites": [["Cs", "2a", 0, 0, 0], ["Sc", "2b", 0, 0.6242, 0.5], ["P", "4c", 0.1981, 0.2743, 0.5895], ["Se", "2b", 0, 0.1311, 0.5], ["Se", "4c", 0.1602, 0.6501, 0.1974], ["S", "4c", 0.1313, 0.4383, 0.7292], ["S", "4c", 0.1957, 0.8005, 0.6494]], "relaxed_in": "r²SCAN+rVV10", "starting_structure": "a calculated one from the Open Quantum Materials Database"}, "values": {"electron_mass_mₑ": 0.62, "electron_masses_by_direction_mₑ": {"at 8° from the normal to the bc plane": 0.33, "along b": 0.62, "at 8° from c": 3.8}, "electron_density_of_states_mass_mₑ": 0.88, "effective_density_of_conduction_states_at_300_K_per_cm3": 2.1e+19, "conduction_bottom_at": "Γ", "distance_to_the_next_conduction_band_eV": 0.52, "hole_mass_mₑ": 1.9, "hole_masses_by_direction_mₑ": {"at 5° from [101]": 1.0, "at 20° from [10−1]": 2.5, "along b": 5.5}, "hole_density_of_states_mass_mₑ": 3.1, "effective_density_of_valence_states_at_300_K_per_cm3": 1.4e+20, "valence_top_at": "near k = (0, 0.22, 0)", "distance_to_the_next_valence_band_eV": 0.08}, "ground_state": {"method": "r²SCAN+rVV10", "program": "dft", "energy_above_hull_meV_per_atom": 1, "magnetic_order": "none"}, "run_times": {"this_property": ["r²SCAN+rVV10 single point with band energies, 6 runs (11 atoms, 36 k-points): from 7 s (bands at 55 k-points) to 24 s (bands at 320 k-points) on 16 vCPUs (AMD EPYC), summing to 99 s.", "r²SCAN+rVV10 single point with band energies (11 atoms, 36 k-points, bands at 1 k-point): 10 s on 4 vCPUs (Intel Xeon).", "BoltzTraP2, band interpolation and Boltzmann transport (11 atoms, 4 bands, 744 irreducible k-points): 28 s on 4 vCPUs (AMD EPYC).", "Together these used 29 vCPU-minutes."]}}